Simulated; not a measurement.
{"fragment": "HCOOH", "formula": "CH2O2", "covered_by": "(EtCp)*, 3 in the cell, or 1.7 a nm²", "abbreviations": {"EtCp": "ethylcyclopentadienyl, C7H9"}, "face": "Rh(211)", "about": "Part of a network of reactions for the thermal atomic layer deposition of Rh on itself. The slab was cut from the crystal at rev-vdW-DF2's lattice (a = 3.811 Å), and is 8.4 Å thick, with its lowest 50% of atoms held. It has (111) terraces three atoms wide, between (100) steps. In rev-vdW-DF2's tests of this slab with Cl, CO and an adatom, a finer k-mesh than the energies' moved an energy of adsorption by up to 0.02 eV (1.3%), a wider cell (where the site was the same) by 0.006 eV (0.4%), and more held layers by 0.03 eV (1.7%), where the percentages are of those energies' mean size. The clean slab has no moment in rev-vdW-DF2, but r²SCAN+rVV10 has a magnetic state that is 2 meV an atom lower, which isn't used.", "method": "Plane-wave PAW DFT in our DFT code. rev-vdW-DF2 made the structures and vibrations, from starts that learned potentials proposed, and r²SCAN+rVV10, optB88-vdW and RPBE are single points on those structures. optB88-vdW is close kin to rev-vdW-DF2, so their agreement shows little. RPBE has no dispersion, so it binds large fragments too weakly, to the slab and to each other. A star marks what is adsorbed. Energies are electronic, with no zero-point energy unless they say so. PET-MAD ran with D3 dispersion. The slab is Rh120, with its lowest 60 atoms held, in a cell of 1.78 nm² by 25 Å, with a dipole correction. Its k-mesh is 2×2 shifted for structures and 2×2 shifted for energies, which are extrapolated from a Gaussian smearing of 0.2 eV. Each energy had a search for lower electronic states. rev-vdW-DF2's also tested for a magnet, and the other methods have spin only where it found one. In a bond or a structure the slab's atoms are marked (s) and the layer's (l), and z is from the slab's highest atom under the layer alone. Atoms count as bonded within 1.22 times the sum of their covalent radii plus 0.1 Å, and hollows of different stacking aren't told apart. Wavenumbers are with the slab held still, so by the reduced mass the stretch of a bond to one of its atoms is too low, by up to about half where that atom is much the lighter. The layer is held still too, so the stretch of a heavy atom's bond to one of its light atoms can be several times too low. The layer's copies are spectators, and whatever the equation names is added to them. Every structure has that same count, which stay whole on the slab but are arranged anew, and its energy is taken against the layer alone, as its own search arranged it, which needn't be the lowest way. What is added can squeeze the spectators into the rest of a small cell, which can cost more than on a wide face at this coverage. Only a metal atom that is added, bare or in a complex, may bond to spectators, and not if one of its ligands is their like. Any other bond to one counts as another species, and so as another step. Whether such a layer would form, or last at a process's temperature, isn't tested here.", "the_layer_alone_in_rev-vdW-DF2": {"copies_by_their_bonds": {"C to 1 Rh (×5)": 3}}, "known_errors": ["Against 9 binding energies of H, O and small molecules on Ru, Rh and Ir, derived from measurements, the mean absolute error was 0.33 eV (29% of the mean size) in rev-vdW-DF2, 0.49 (43%) in r²SCAN+rVV10, 0.33 (29%) in optB88-vdW and 0.29 (25%) in RPBE. In rev-vdW-DF2, all of them were too strong. RPBE's error is mostly that of NH₃ and two alkanes, which it binds too weakly or not at all. In rev-vdW-DF2, 7 differences between them of over 0.2 eV (0.61 on average) were 25% off, and 100% had the right sign. So rev-vdW-DF2 missed our pass mark (0.2 eV and 25%, with differences under 50% off and 85% right in sign). Trends between faces are barely tested. No measured case had a halogen, a precursor or a large ligand, or was on Mo or a compound.", "That check is of clean faces. Among spectators only two values were checked, water's binding among O on Ru and CO's barrier to burning among O on Rh (with 0.44 of a layer, against the measured 0.5), and the mean absolute error was 0.18 eV (20% of the mean size) in rev-vdW-DF2, 0.33 (37%) in r²SCAN+rVV10, 0.18 (21%) in optB88-vdW and 0.27 (30%) in RPBE. These are too few for a pass.", "A lower arrangement may exist. A fragment that is no step's reactant has seldom had such a start.", "Of 161 random states and tops on covered faces, a search twice as long from another seed found one lower by over 0.1 eV for 29 (18%), by 1.12 eV at most, and only a higher one for 25. It found one for 1 of the 2 that had none.", "In 14 random cases with no spin in the narrower cells, VASP's r²SCAN+rVV10 gave the saddles' heights over their two ends within 0.008 eV of this program's on average (1.0% of their mean size), and 0.04 eV at worst."], "search": "The learned potential PET-MAD relaxed 66 starts, and then 32 changes to the lowest. Some were set aside, as it broke up (3 starts). Another learned potential relaxed the lowest again. DFT relaxed 4 of the proposed structures.", "reaction": "HCOOH(g) → HCOOH*", "its_energy_eV": {"covered": {"rev-vdW-DF2": -1.0, "r²SCAN+rVV10": -1.19, "optB88-vdW": -1.05, "RPBE": -0.25, "range": "0.94 eV, 108% of their mean size (0.19 eV without RPBE)", "signs": "agree"}, "clean": {"rev-vdW-DF2": -1.0, "r²SCAN+rVV10": -1.19, "optB88-vdW": -1.03, "RPBE": -0.38}}, "rise_from_the_clean_face_eV": {"rev-vdW-DF2": 0.0, "r²SCAN+rVV10": 0.0, "optB88-vdW": -0.03, "RPBE": 0.13, "range": "0.16 eV, of values near zero (0.03 eV without RPBE)", "signs": "too near zero to tell"}, "in_rev-vdW-DF2": {"bonded": "O to 1 Rh", "bonded_on_the_clean_face": "O to 1 Rh", "bonds_to_the_slab_Å": {"O1–Rh(s)": [2.15]}, "own_bonds_Å": {"O1–C2": 1.24, "C2–H3": 1.1, "C2–O4": 1.31, "O4–H5": 1.03}, "bader_charge_e": -0.06, "bader_charges_e": {"O1": -1.11, "C2": 1.55, "H3": 0.08, "O4": -1.12, "H5": 0.54}, "work_function_eV": {"the_layer_alone": 3.95, "with_it": 3.78}, "wavenumbers_cm-1": "44 61 92 142 249 265 652 742 960 1122 1275 1341 1597 2677 2992", "to_the_nearest_spectators_Å": ["C2–H(l) 2.92", "O4–H(l) 2.95", "O4–H(l) 3.06"], "structure_Å": "O1 0.00 0.00 2.11; C2 1.11 0.19 2.62; H3 1.23 0.18 3.71; O4 2.24 0.43 1.99; H5 2.11 0.42 0.97; Rh(s) -0.31 -0.03 -0.02; H(l) -0.08 2.86 2.60; H(l) 4.94 -0.75 2.07; H(l) 2.22 3.47 1.60"}, "notes": ["Some of the clean face's values are from a cell of another width."], "run_times": ["a search for a fragment's layers with the learned potential PET-MAD (280 atoms): 9,642 s on 16 vCPUs (AMD EPYC).", "anneals by molecular dynamics, and relaxations with a learned potential, and not DFT (168 atoms): 119 s on one shared H100.", "relaxations with a learned potential, and not DFT, 2 runs (168 to 173 atoms): 2 s each on one shared H100.", "rev-vdW-DF2 relaxation of a slab in our DFT code, 8 runs (168 to 173 atoms): 324 to 1,866 s each on 16 vCPUs (AMD EPYC, Intel Xeon).", "rev-vdW-DF2 single point on a slab in our DFT code, with a search for lower electronic states, 5 runs (168 to 173 atoms): 90 to 859 s each on 16 vCPUs (AMD EPYC).", "a search for a fragment's poses with the learned potential PET-MAD (125 atoms): 779 s on 16 vCPUs (AMD EPYC).", "a search for a fragment's poses among spectators with the learned potential PET-MAD (173 atoms): 971 s on 16 vCPUs (AMD EPYC).", "r²SCAN+rVV10 single point on a slab in our DFT code, with a search for lower electronic states, 2 runs (168 to 173 atoms): 299 to 410 s each on 16 vCPUs (AMD EPYC, Intel Xeon).", "optB88-vdW single point on a slab in our DFT code, with a search for lower electronic states, 2 runs (168 to 173 atoms): 118 to 128 s each on 16 vCPUs (Intel Xeon).", "RPBE single point on a slab in our DFT code, with a search for lower electronic states, 2 runs (168 to 173 atoms): 83 to 163 s each on 16 vCPUs (AMD EPYC, Intel Xeon).", "rev-vdW-DF2 force constants of an adsorbate by finite differences in our DFT code (173 atoms): 1,817 s on 16 vCPUs (AMD EPYC)."]}